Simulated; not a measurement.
{"formula": "Sr2RhAu3In4", "space_group": "P-4m2", "property": "relaxed structure and formation energy", "method": {"name": "r²SCAN", "program": "our DFT code", "known_error": "On alloys and other crystals with few anions or none in our tests, it missed measured formation enthalpies by 0.05 eV per atom and volumes by 1.5% on average. Its competing phases and elements may have used any of our builds. Put on one zero, their energies agreed within 0.13 meV per atom in nine of ten, but about one magnetic run in fifty ended in another state."}, "notes": ["A learned potential took the relaxation's first steps, and DFT finished it. No distortion of lower symmetry was looked for, except any that an order of spins or orbitals brings, so the crystal may be unstable against one.", "The values with spin–orbit coupling rest on a further run, with no atom moved. All the others leave it out. In our tests on six compounds, our DFT code and VASP differed by 0.01 eV per atom on average in the coupling's effect on the formation energy.", "The hull is built from a list of measured and predicted phases of these elements, in the same method. Most of those were relaxed by a learned potential and then loosely by DFT, which in a few left the potential's cell as it was.", "In our tests the cohesive energies of 22 transition metals missed by 0.4 eV per atom on average, and a compound carries its elements' errors in proportion.", "The states at the Fermi level are averaged over about 0.1 eV.", "A label such as Au1 counts that element's sites, in the structure's order.", "The formation energy is relative to fcc Sr (ferromagnetic in r²SCAN, unlike the real metal; the moments lower that metal by about 8 meV per Sr atom), fcc Rh, fcc Au and tetragonal In.", "Our list of phases has no other structure of this formula, so none was compared."], "values": {"formation_energy_eV_per_atom": -0.581, "energy_above_hull_meV_per_atom": 68, "cohesive_energy_eV_per_atom": 3.47, "band_gap_eV": 0.0, "states_at_fermi_level_per_eV_per_atom": 0.49, "unenhanced_sommerfeld_coefficient_mJ_per_K2_per_mol_of_atoms": 1.16, "density_g_per_cm3": 9.11, "volume_Å3_per_atom": 24.22, "magnetic_order": "none", "formation_energy_with_spin_orbit_eV_per_atom": -0.593, "band_gap_with_spin_orbit_eV": 0.0, "states_at_fermi_level_with_spin_orbit_per_eV_per_atom": 0.48, "dimensions_of_bonding": 3, "is_polar": false, "nearest_neighbours_Å": {"Au–In": 2.69, "Rh–In": 2.69, "Sr–Au": 3.5}, "neighbours": {"Sr": "6 Au (4 at 3.50 and 2 at 3.61 Å), 8 In (4 at 3.52 and 4 at 3.76 Å) and 2 Rh at 3.61 Å", "Rh": "4 In at 2.69 Å, 4 Au at 3.24 Å and 4 Sr at 3.61 Å [distorted cuboctahedron]", "Au1": "4 In at 2.69 Å, 4 Rh at 3.24 Å and 4 Sr at 3.61 Å [distorted cuboctahedron]", "Au2": "5 In (1 at 2.72 and 4 at 2.82 Å) and 4 Sr at 3.50 Å", "In1 and In2": "4 Au at 2.82 Å, 4 In at 3.24 Å and 4 Sr at 3.76 Å [distorted cuboctahedron]", "In3": "2 Rh at 2.69 Å, 3 Au (2 at 2.69 and 1 at 2.72 Å) and 4 Sr at 3.52 Å"}, "lowest_mixture_of_other_formulas": [{"formula": "SrAu2In2", "space_group": "Pnma", "share_of_atoms": 0.45, "formation_energy_eV_per_atom": -0.641, "structure_is_from": "the Materials Project"}, {"formula": "SrAuIn", "space_group": "Pnma", "share_of_atoms": 0.3, "formation_energy_eV_per_atom": -0.745, "structure_is_from": "the Materials Project"}, {"formula": "Rh5In6", "space_group": "P-3m1", "share_of_atoms": 0.22, "formation_energy_eV_per_atom": -0.512, "structure_is_from": "our own calculations"}, {"formula": "SrAu2", "space_group": "Imma", "share_of_atoms": 0.03, "formation_energy_eV_per_atom": -0.793, "structure_is_from": "the Materials Project"}], "energy_above_that_mixture_meV_per_atom": 68}, "structure": {"cell": {"a": 4.581, "c": 11.539}, "sites": [["Sr", "2g", 0, 0.5, 0.2421], ["Rh", "1a", 0, 0, 0], ["Au", "1b", 0.5, 0.5, 0], ["Au", "2g", 0, 0.5, 0.6425], ["In", "1c", 0.5, 0.5, 0.5], ["In", "1d", 0, 0, 0.5], ["In", "2g", 0, 0.5, 0.8782]], "relaxed_in": "r²SCAN", "before_relaxation": {"source": "a calculated one from the Alexandria database", "space_group": "P-4m2", "cell": {"a": 4.614, "c": 11.705}, "sites": [["Sr", "2g", 0, 0.5, 0.2421], ["Rh", "1a", 0, 0, 0], ["Au", "1b", 0.5, 0.5, 0], ["Au", "2g", 0, 0.5, 0.6431], ["In", "1c", 0.5, 0.5, 0.5], ["In", "1d", 0, 0, 0.5], ["In", "2g", 0, 0.5, 0.8771]]}}, "notes_on_the_results": {"notes": ["No lower state came from starting with parallel or opposed spins."]}, "run_times": {"relaxation_and_ground_state": ["The learned potential PET-MAD, first guess at the structure, which DFT may not use (10 atoms): 17 s on 4 vCPUs (AMD EPYC).", "Our DFT code, r²SCAN single point, 8 runs: from 14 s (10 atoms, 128 k-points, spin-polarised, light settings) to 1.8 min (20 atoms, 64 k-points, spin-polarised, light settings) on 4 vCPUs, summing to 5.0 min.", "Our DFT code, r²SCAN single point (20 atoms, 64 k-points, spin-polarised, light settings): 25 s on 16 vCPUs (Intel Xeon).", "Our DFT code, r²SCAN relaxation (10 atoms, 192 k-points, 6 steps): 28 s on 16 vCPUs (Intel Xeon).", "Our DFT code, r²SCAN single point with band energies (10 atoms, 196 k-points, bands at 101 k-points): 18 s on 16 vCPUs (Intel Xeon).", "Our DFT code, r²SCAN single point with density of states (10 atoms, 147 k-points, 1,176-point k-mesh for the density of states): 9 s on 16 vCPUs (AMD EPYC).", "Our DFT code, r²SCAN+SOC single point with density of states (10 atoms, 147 k-points, 1,176-point k-mesh for the density of states): 2.5 min on 16 vCPUs (Intel Xeon).", "Together these used 82 vCPU-minutes."]}}